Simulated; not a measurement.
{"material": "ReB2", "space_group": "P6_3/mmc (194)", "method": "Plane-wave PAW DFT in our DFT code, on a perfect, fully ordered crystal, which may really be disordered, or stable only at another pressure or temperature. The main method, r²SCAN, relaxed it at 0 K within its space group, and searched its primitive cell for a lower electronic or magnetic state. Its Fermi surface is in r²SCAN, PBEsol, LAK (the meta-GGA of Lebeda, Aschebrock and Kümmel), HSE06 and r²SCAN with spin–orbit coupling, all from that structure and any moments, with no further search. Spin–orbit coupling is left out unless it's named. The interpolated bands were cut into sheets at a row of energies, for a thermal mean at 295 K, and Chambers's formula was summed over the electrons' semiclassical orbits on them, without magnetic breakdown. Except in any section on phonons, the scattering isn't calculated. Every state is assumed to have either the same mean free path λ or the same relaxation time, whose size then cancels from the weak-field Hall coefficient.", "definitions": "The Hall tensor R is that of E = (R B) × J, and is negative for electrons. Its mean is a third of its trace. The Hall density is 1/|eR|, from that mean, and counts the carriers only for a single round pocket. ρλ is the resistivity times an equal path, and its mean is that of the mean conductivity. The Hall mobility is the size of the mean R over the mean resistivity, so in an anisotropic metal it mixes directions. It's left out where the anisotropy is extreme, or puts it above the mobility for every choice of axes. The ballistic conductance is per area of the named plane. x lies along a, y in the plane of a and b, and z at right angles to both.", "tests": "Our tests, as shares of a Hall tensor's largest component (or of 0.5e-10 m³/C, if that is more), for assumed scattering: in the main method, finer meshes and sheets moved about 4,000 metals' tensors at 0 K by a median 0.3%, about one in 100 by over 10%, and the worst by 56%. Our own sum over the triangles stands in for the orbits where the usual sheets failed, where ρλ differs over tenfold between directions, or where the tensors at 0 and 295 K lie very far apart. In PBEsol, VASP with BoltzTraP2 repeated 131 cells of up to 8 atoms within a median 2.5% for equal paths and 5% for equal times, though a tenth were over about 20% off, and the worst 73%. The finer settings moved the mean transverse magnetoresistance at 100 T nm by a median 0.3% of itself and up to 20%, where it's over 0.001%. HSE06's k-mesh is twice as coarse as the others', and neither it nor the phonons' meshes were tested.", "lab_check": "Our Hall coefficients missed their lab check, which was fixed beforehand for equal paths. In 15 nonmagnetic compounds at room temperature, two of them silicides and none an aluminide, the main method's differed from the measured ones by a median 59%, with one sign wrong, and 5 of 14 elements' signs were wrong too. For equal times the compounds' differed by 57%, with no sign wrong. With the phonons' own scattering they differed by 39%, with no sign wrong, in the 14 that gave a value. Most of the measurements are of films or were read off figures, and three doubtful ones were left out. Other studies of three of our worst misses, which we looked for only afterwards, differ from those used by up to tenfold and lie nearer to ours, so these figures may overstate our errors up to twofold.", "series": ["The B–Re system: Hall coefficients"], "doubts": ["Some of these results are doubtful; see the notes after them."], "with_the_phonons'_scattering": "Its phonons weren't calculated, so its stability is unchecked too.", "Hall_coefficient_at_295_K_for_assumed_scattering_1e-10_m3_C": {"r²SCAN": {"equal_mean_free_paths": {"field along a": 1.74, "field along c": -2.0, "mean": 0.492}, "equal_relaxation_times": {"field along a": 0.851, "field along c": -2.48, "mean": -0.26}}, "PBEsol": {"equal_mean_free_paths": {"field along a": 1.74, "field along c": -1.87, "mean": 0.534}, "equal_relaxation_times": {"field along a": 0.843, "field along c": -2.35, "mean": -0.22}}, "LAK": {"equal_mean_free_paths": {"field along a": 1.75, "field along c": -2.0, "mean": 0.498}, "equal_relaxation_times": {"field along a": 0.822, "field along c": -2.47, "mean": -0.274}}, "HSE06": {"equal_mean_free_paths": {"field along a": 1.67, "field along c": -2.64, "mean": 0.234}, "equal_relaxation_times": {"field along a": 0.899, "field along c": -2.92, "mean": -0.373}}, "r²SCAN with spin–orbit coupling": {"equal_mean_free_paths": {"field along a": 1.7, "field along c": -2.27, "mean": 0.374}, "equal_relaxation_times": {"field along a": 0.954, "field along c": -2.5, "mean": -0.196}}}, "its_mean_for_equal_paths": {"sign": "All 5 methods with a value have it positive, though they share that assumption.", "range_across_methods_1e-10_m3_C": 0.3, "as_percent_of_their_mean_size": 70.0, "equal_times_give_the_opposite_sign_in": ["r²SCAN", "PBEsol", "LAK", "HSE06", "r²SCAN with spin–orbit coupling"]}, "by_band_in_r²SCAN_for_equal_paths": {"about": "The bands near the Fermi level, upwards in energy, but for those with next to no part. Two that a screw axis sticks together on a face of the zone count as one.", "bands": [{"percent_of_the_conductivity": 100.0, "part_of_the_mean_Hall_coefficient_1e-10_m3_C": 0.492}]}, "magnetoresistance": {"about": "The rise of the resistivity in a field, in % and to no finer than 0.001, for equal paths. It depends only on the field times the path. A mean is over fields and currents along x, y and z. These values have no lab check.", "transverse_mean": {"r²SCAN": {"100 T nm": 0.15, "1000 T nm": 7.6}, "PBEsol": {"100 T nm": 0.15, "1000 T nm": 7.8}, "LAK": {"100 T nm": 0.15, "1000 T nm": 7.6}, "HSE06": {"100 T nm": 0.14, "1000 T nm": 6.2}, "r²SCAN with spin–orbit coupling": {"100 T nm": 0.14, "1000 T nm": 7.0}}, "longitudinal_mean": {"r²SCAN": {"100 T nm": 0.063, "1000 T nm": 3.6}, "PBEsol": {"100 T nm": 0.064, "1000 T nm": 3.6}, "LAK": {"100 T nm": 0.062, "1000 T nm": 3.6}, "HSE06": {"100 T nm": 0.058, "1000 T nm": 3.4}, "r²SCAN with spin–orbit coupling": {"100 T nm": 0.062, "1000 T nm": 3.4}}, "in_r²SCAN_at_100_T_nm": {"field along x": {"current along x": 0.087, "current along y": 0.23, "current along z": 0.13}, "field along y": {"current along x": 0.23, "current along y": 0.088, "current along z": 0.13}, "field along z": {"current along x": 0.093, "current along y": 0.093, "current along z": 0.014}}}, "Fermi_surface": {"r²SCAN": {"rho_lambda_1e-16_ohm_m2": {"along a": 17.7, "along c": 6.33, "mean": 11.1}, "mean_speed_1e5_m_s": 8.65, "ballistic_conductance_1e15_S_m2": {"(0001)": 0.895, "(10-10)": 0.463, "(11-20)": 0.455, "(10-11)": 0.577}}, "PBEsol": {"rho_lambda_1e-16_ohm_m2": {"along a": 17.4, "along c": 6.26, "mean": 10.9}, "mean_speed_1e5_m_s": 8.23, "ballistic_conductance_1e15_S_m2": {"(0001)": 0.907, "(10-10)": 0.473, "(11-20)": 0.465, "(10-11)": 0.585}}, "LAK": {"rho_lambda_1e-16_ohm_m2": {"along a": 17.8, "along c": 6.28, "mean": 11.0}, "mean_speed_1e5_m_s": 8.76, "ballistic_conductance_1e15_S_m2": {"(0001)": 0.9, "(10-10)": 0.46, "(11-20)": 0.452, "(10-11)": 0.577}}, "HSE06": {"rho_lambda_1e-16_ohm_m2": {"along a": 18.6, "along c": 6.63, "mean": 11.6}, "mean_speed_1e5_m_s": 10.0, "ballistic_conductance_1e15_S_m2": {"(0001)": 0.846, "(10-10)": 0.434, "(11-20)": 0.425, "(10-11)": 0.55}}, "r²SCAN with spin–orbit coupling": {"rho_lambda_1e-16_ohm_m2": {"along a": 17.8, "along c": 6.33, "mean": 11.1}, "mean_speed_1e5_m_s": 8.46, "ballistic_conductance_1e15_S_m2": {"(0001)": 0.892, "(10-10)": 0.464, "(11-20)": 0.456, "(10-11)": 0.573}}}, "at_0_K": {"Hall_coefficient_1e-10_m3_C": {"r²SCAN": {"equal_mean_free_paths": {"field along a": 1.75, "field along c": -2.0, "mean": 0.499}, "equal_relaxation_times": {"field along a": 0.851, "field along c": -2.48, "mean": -0.261}}}, "largest_change_of_a_component_with_finer_meshes_and_sheets_in_r²SCAN": {"equal_mean_free_paths": {"1e-10_m3_C": 0.005, "percent_of_the_largest_component": 0.3}, "equal_relaxation_times": {"1e-10_m3_C": 0.001, "percent_of_the_largest_component": 0.0}}}, "copper_calculated_likewise": {"Hall_coefficient_at_295_K_1e-10_m3_C": {"with_the_phonons'_scattering": {"r²SCAN": -0.399, "PBEsol": -0.389, "RPBE": -0.477}, "equal_mean_free_paths": {"r²SCAN": -0.357, "PBEsol": -0.358, "LAK": -0.35, "HSE06": -0.375}, "equal_relaxation_times": {"r²SCAN": -0.452, "PBEsol": -0.453, "LAK": -0.444, "HSE06": -0.472}}, "transverse_magnetoresistance_at_100_T_nm_percent": {"r²SCAN": 0.027, "PBEsol": 0.027, "LAK": 0.027, "HSE06": 0.028}}, "structure_in_r²SCAN": {"conventional_cell": {"lengths_A": [2.9027, 2.9027, 7.46], "angles_deg": [90.0, 90.0, 120.0]}, "primitive_vectors_A": [[2.9027, 0.0, 0.0], [-1.4514, 2.5138, 0.0], [0.0, 0.0, 7.46]], "fractional_sites": [["Re", 0.3333, 0.6667, 0.25], ["Re", 0.6667, 0.3333, 0.75], ["B", 0.3333, 0.6667, 0.548], ["B", 0.6667, 0.3333, 0.048], ["B", 0.6667, 0.3333, 0.452], ["B", 0.3333, 0.6667, 0.952]]}, "notes_on_the_results": {"doubts": ["In HSE06 the program warned of a possible lower state, with a gap or unpaired spins, though true metals can get that warning too. None was searched for.", "The mean Hall coefficient's sign depends on the scattering: r²SCAN's for equal paths is the opposite of that for equal times, and so may be wrong.", "In r²SCAN its ρλ differs 2.8-fold between directions, so a polycrystal's Hall coefficient can lie far from this mean."]}, "run_times": ["r²SCAN relaxation of the crystal, with a search for lower electronic states, in our DFT code (6 atoms): 45 s on 32 vCPUs (AMD EPYC 9755).", "r²SCAN Fermi sheets at 295 K, with their orbits in a magnetic field, in our DFT code (6 atoms): 28 s on 16 vCPUs (Intel Xeon).", "r²SCAN Fermi sheets at 0 K, with their orbits in a magnetic field, in our DFT code, 2 runs (6 atoms): 19 to 45 s each on 16 vCPUs (Intel Xeon).", "PBEsol Fermi sheets at 295 K, with their orbits in a magnetic field, in our DFT code (6 atoms): 25 s on 16 vCPUs (Intel Xeon).", "LAK Fermi sheets at 295 K, with their orbits in a magnetic field, in our DFT code (6 atoms): 34 s on 16 vCPUs (AMD EPYC 9755).", "HSE06 Fermi sheets at 295 K, with their orbits in a magnetic field, in our DFT code (6 atoms): 35 s on 16 vCPUs (AMD EPYC 9755).", "r²SCAN with spin–orbit coupling Fermi sheets at 295 K, with their orbits in a magnetic field, in our DFT code (6 atoms): 59 s on 16 vCPUs (Intel Xeon)."]}